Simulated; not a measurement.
{"formula": "Lu2TiO5", "space_group": "Cmcm", "property": "phonon spectrum", "method": {"name": "harmonic phonons by finite displacements in r²SCAN", "program": "Our DFT code for the forces and phonopy 4.13 for the interpolation, with our own scripts for the force constants and sums", "known_error": "In our tests of r²SCAN, 11 of 136 crystals with a measured structure had an imaginary mode, and in 7 crystals whose lowest mode was at 20i to 73i cm⁻¹, VASP's lay within 9 cm⁻¹ of it."}, "notes": ["The force constants are from frozen waves at 6 distinct wavevectors, on a superlattice that is at least 8 Å across.", "The LO–TO splitting is from Born charges and ε∞ found by perturbation theory in our DFT code with r²SCAN.", "The optical frequencies at Γ are without the shift of the longitudinal modes.", "The zone's boundary is listed only where a wave doubles the cell.", "The dispersion's lines are in the reciprocal axes of the conventional cell, and run from Γ up to the wave that doubles the primitive cell. A point with * is interpolated, which is least sure for the lowest branches, and can make a real mode imaginary. At ζ = 0 the longitudinal modes have their shift for that direction. On a superlattice under 10 Å across, a low mode with * can be off by half or more, as one was in our test of HfVGe. A mode with * that lies below the lowest calculated one may be the interpolation's own error.", "A negative frequency is an imaginary one.", "Wavevectors q are in the reciprocal axes of the conventional cell. After ≡ comes the shortest equivalent one.", "The remaining notes are on the crystal's structure and ground state.", "In a wide-gap oxide of Ti, V, Nb, Ta, Mo or W, the gap in r²SCAN is typically 0 to 15% below the measured edge of absorption, by our tests."], "caution": "Some of these results are doubtful; see the notes after them.", "values": {"has_imaginary_modes": true, "most_imaginary_frequency_cm-1": -106, "most_imaginary_at": "q = (1, 0, 0) ≡ (0, 1, 0)", "highest_frequency_cm-1": 813, "optical_frequencies_at_gamma_cm-1": [-104, -102, 80, 86, 109, 109, 113, 119, 137, 141, 145, 178, 182, 194, 228, 232, 244, 268, 270, 270, 313, 331, 339, 352, 357, 362, 396, 399, 409, 429, 431, 434, 440, 489, 509, 516, 548, 567, 580, 589, 598, 612, 723, 749, 758], "highest_longitudinal_frequency_at_gamma_cm-1": 813, "frequencies_at_zone_boundary_cm-1": {"q = (1, 0, 0) ≡ (0, 1, 0)": [-106, -99, 37, 64, 78, 96, 107, 110, 113, 116, 128, 131, 133, 159, 169, 186, 194, 220, 231, 242, 243, 270, 309, 314, 318, 325, 333, 344, 364, 389, 398, 429, 440, 444, 459, 503, 507, 513, 547, 548, 579, 582, 589, 602, 612, 681, 788, 792], "q = (1, 0, 1/2) ≡ (0, 1, 1/2)": [-102, -102, 62, 62, 88, 88, 107, 107, 107, 107, 128, 128, 158, 158, 162, 162, 212, 212, 232, 232, 263, 263, 310, 310, 321, 321, 338, 338, 383, 383, 414, 414, 437, 437, 476, 476, 514, 514, 559, 559, 562, 562, 605, 605, 641, 641, 792, 792], "q = (0, 0, 1/2)": [-102, -102, 46, 46, 52, 52, 94, 94, 120, 120, 127, 127, 150, 150, 152, 152, 218, 218, 258, 258, 276, 276, 296, 296, 335, 335, 353, 353, 407, 407, 410, 410, 436, 436, 448, 448, 509, 509, 559, 559, 560, 560, 605, 605, 730, 730, 755, 755], "q = (1/2, 1/2, 0)": [78, 82, 97, 106, 111, 115, 131, 135, 148, 148, 169, 175, 179, 194, 222, 226, 261, 276, 282, 284, 290, 296, 302, 307, 313, 328, 354, 358, 366, 379, 385, 387, 399, 400, 449, 463, 482, 502, 524, 531, 571, 612, 664, 671, 674, 716, 731, 759], "q = (1/2, 1/2, 1/2)": [86, 86, 102, 102, 111, 111, 134, 134, 152, 152, 170, 170, 183, 183, 220, 220, 258, 258, 286, 286, 288, 288, 317, 317, 329, 329, 353, 353, 375, 375, 380, 380, 400, 400, 455, 455, 502, 502, 517, 517, 596, 596, 667, 667, 689, 689, 751, 751]}, "dispersion_cm-1": {"(ζ, 0, 0)": {"ζ = 0": [-102, 0, 0, 0, 80, 86, 109, 109, 113, 119, 125, 137, 141, 145, 178, 182, 194, 232, 244, 266, 268, 270, 270, 313, 339, 352, 357, 362, 396, 399, 409, 429, 431, 434, 440, 489, 497, 509, 516, 548, 567, 589, 598, 612, 689, 723, 749, 758], "ζ = 1/2*": [82, 85, 95, 104, 108, 120, 129, 132, 149, 150, 165, 166, 173, 197, 227, 230, 263, 277, 284, 287, 294, 294, 305, 312, 312, 322, 353, 357, 366, 372, 385, 386, 391, 412, 451, 462, 484, 503, 523, 530, 571, 612, 662, 671, 673, 717, 732, 760], "ζ = 1": [-106, -99, 37, 64, 78, 96, 107, 110, 113, 116, 128, 131, 133, 159, 169, 186, 194, 220, 231, 242, 243, 270, 309, 314, 318, 325, 333, 344, 364, 389, 398, 429, 440, 444, 459, 503, 507, 513, 547, 548, 579, 582, 589, 602, 612, 681, 788, 792]}, "(0, ζ, 0)": {"ζ = 0": [-104, -102, 0, 0, 0, 80, 86, 109, 109, 113, 119, 137, 141, 145, 178, 182, 194, 228, 232, 250, 268, 270, 270, 318, 331, 339, 352, 357, 362, 396, 399, 410, 431, 434, 440, 489, 509, 516, 548, 567, 577, 580, 589, 598, 612, 749, 758, 813], "ζ = 1/2*": [-106, -102, 28, 42, 81, 89, 99, 110, 111, 113, 114, 135, 135, 160, 163, 189, 190, 225, 238, 245, 254, 265, 291, 310, 329, 334, 342, 344, 366, 393, 398, 423, 436, 443, 445, 492, 509, 515, 548, 557, 579, 579, 589, 599, 612, 722, 766, 807], "ζ = 7/12*": [-107, -102, 31, 48, 80, 91, 108, 110, 111, 113, 115, 134, 135, 158, 163, 189, 190, 224, 239, 243, 250, 266, 296, 308, 330, 331, 338, 345, 366, 392, 398, 425, 437, 444, 448, 494, 507, 516, 548, 554, 579, 580, 589, 599, 612, 712, 770, 805], "ζ = 1": [-106, -99, 37, 64, 78, 96, 107, 110, 113, 116, 128, 131, 133, 159, 169, 186, 194, 220, 231, 242, 243, 270, 309, 314, 318, 325, 333, 344, 364, 389, 398, 429, 440, 444, 459, 503, 507, 513, 547, 548, 579, 582, 589, 602, 612, 681, 788, 792]}, "(0, 0, ζ)": {"ζ = 0": [-104, -102, 0, 0, 0, 80, 86, 109, 109, 113, 119, 137, 141, 145, 178, 182, 194, 228, 244, 268, 269, 270, 293, 313, 331, 339, 352, 357, 396, 399, 409, 427, 429, 431, 440, 464, 509, 516, 543, 548, 567, 580, 589, 612, 723, 740, 749, 758], "ζ = 1/4*": [-103, -102, 23, 27, 50, 68, 75, 114, 115, 116, 126, 130, 141, 142, 167, 170, 206, 226, 249, 266, 271, 273, 293, 307, 332, 338, 351, 355, 400, 401, 417, 419, 424, 437, 444, 459, 508, 513, 549, 551, 565, 571, 597, 610, 725, 736, 752, 757], "ζ = 1/2": [-102, -102, 46, 46, 52, 52, 94, 94, 120, 120, 127, 127, 150, 150, 152, 152, 218, 218, 258, 258, 276, 276, 296, 296, 335, 335, 353, 353, 407, 407, 410, 410, 436, 436, 448, 448, 509, 509, 559, 559, 560, 560, 605, 605, 730, 730, 755, 755]}}, "density_of_states": {"bin_width_cm-1": 50, "percent_of_modes": [1, 7, 14, 8, 6, 9, 10, 8, 7, 6, 6, 4, 4, 4, 2, 3, 0], "percent_imaginary": 1.0}, "mean_frequency_cm-1": null, "zero_point_energy_meV_per_atom": null, "vibrational_entropy_J_per_K_mol_atoms": null, "isochoric_heat_capacity_J_per_K_mol_atoms": null}, "structure": {"cell": {"a": 4.001, "b": 10.754, "c": 10.31}, "sites": [["Lu", "8f", 0, 0.1428, 0.0691], ["Ti", "4c", 0, 0.8278, 0.25], ["O", "4c", 0, 0.2734, 0.25], ["O", "8f", 0, 0.0501, 0.6226], ["O", "8f", 0, 0.292, 0.5904]], "relaxed_in": "r²SCAN", "starting_structure": "a calculated one from the Materials Project"}, "ground_state": {"method": "r²SCAN", "program": "our DFT code", "energy_above_hull_meV_per_atom": 64, "magnetic_order": "none"}, "notes_on_the_results": {"notes": ["There are imaginary modes at 4 of the 6 wavevectors that were calculated. The lowest calculated mode is 106i cm⁻¹ at the zone-boundary point q = (1, 0, 0) ≡ (0, 1, 0). It has 81% of its kinetic energy on Ti and 12% on O, and moves the atoms mostly along a. Ti moves furthest. So the crystal would distort at 0 K, unless zero-point motion prevents it. Heat can make such a structure stable, which harmonic phonons can't show.", "The sums over the modes don't count as values, since they need every mode to be real. With every imaginary mode, which is 1.0% of all, taken as a real one of the same size, the sums over the zone give a mean frequency of 339 cm⁻¹, a zero-point energy of 63.1 meV per atom, and at 298 K an entropy of 21.0 and a heat capacity of 19.5 J/(K·mol of atoms).", "The remaining notes are on the crystal's structure and ground state.", "The crystal lies 64 meV per atom above another structure of this formula, one from the Materials Project in space group Pnma."]}, "run_times": {"this_property": ["Our DFT code, r²SCAN single point, 17 runs (16 atoms, 64 k-points): 21 to 34 s each on 4 vCPUs (AMD EPYC), summing to 7.5 min.", "Our DFT code, r²SCAN single point, 49 runs (32 atoms, 32 k-points): 14 to 26 s each on 16 vCPUs (AMD EPYC), summing to 16 min.", "Our DFT code, r²SCAN DFPT permittivity and Born charges with their ground state (16 atoms, 48 k-points, further k-points of its own for the field's response): 45 s on 4 vCPUs (Intel Xeon Platinum 8488C).", "phonopy, phonon spectrum and thermal properties from given force constants (16 atoms): 6 s on 4 vCPUs (AMD EPYC).", "phonopy, phonon density of states from given force constants (16 atoms): 3 s on 4 vCPUs (AMD EPYC).", "phonopy, phonon dispersion from given force constants (16 atoms): 3 s on 4 vCPUs (AMD EPYC).", "Together these used 4.7 vCPU-hours."]}}